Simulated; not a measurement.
{"formula": "Ca2SnO2S2", "space_group": "C2/m", "property": "elastic stiffness", "method": {"name": "r²SCAN, from the stresses under strains of about 1% with the atoms relaxed, at 0 K", "program": "dft", "known_error": "In our tests of r²SCAN on semiconductors and insulators without moments, the bulk modulus was typically 6% from the measured one (167 crystals), and the shear modulus 4%, mostly too high (57)."}, "notes": ["The constants are the independent ones, in Voigt's notation, with x along a and y in the plane of a and b.", "The first three moduli are a polycrystal's, as Hill's means of Reuss's and Voigt's bounds, and they give the sound speeds and the Debye temperature. The hydrostatic bulk modulus is a single crystal's, in the limit of zero pressure. The minimum conductivity is Cahill's estimate of what vibrations alone would carry in the same solid fully disordered, at high temperature, and isn't the crystal's.", "An elastically stable crystal can still have unstable vibrations.", "The values leave out spin–orbit coupling.", "The remaining notes are on the crystal's structure and ground state.", "The gap in r²SCAN is typically 20 to 30% too narrow, by our tests."], "caution": "Some of these results are doubtful; see the notes after them.", "values": {"bulk_modulus_GPa": 66.0, "shear_modulus_GPa": 26.8, "young_modulus_GPa": 70.8, "poisson_ratio": 0.32, "elastically_stable": true, "elastic_constants_GPa": {"C11": 100, "C12": 22.7, "C13": 60.3, "C22": 137, "C23": 45.6, "C33": 112, "C44": 23.1, "C55": 45.0, "C66": 17.4, "C15": -16.1, "C25": -1.2, "C35": 0.9, "C46": 10.2}, "density_g_per_cm3": 3.86, "hydrostatic_bulk_modulus_GPa": 64.5, "bulk_modulus_bounds_GPa": [64.5, 67.4], "shear_modulus_bounds_GPa": [21.8, 31.8], "universal_anisotropy_index": 2.3, "bulk_over_shear_modulus": 2.46, "young_moduli_along_x_y_z_GPa": [61.9, 118, 65.8], "linear_compressibilities_along_x_y_z_per_TPa": [7.61, 5.18, 2.69], "longitudinal_sound_speed_km_per_s": 5.13, "transverse_sound_speed_km_per_s": 2.63, "mean_sound_speed_km_per_s": 2.95, "debye_temperature_K": 334, "minimum_lattice_thermal_conductivity_W_per_m_K": 0.84}, "structure": {"cell": {"a": 11.977, "b": 3.708, "c": 6.76, "beta": 122.36}, "sites": [["Ca", "4i", 0.1956, 0, 0.7405], ["Sn", "2a", 0, 0, 0], ["O", "4i", 0.1849, 0, 0.0724], ["S", "4i", 0.436, 0, 0.6849]], "relaxed_in": "r²SCAN", "starting_structure": "a calculated one from the Alexandria database"}, "ground_state": {"method": "r²SCAN", "program": "dft", "energy_above_hull_meV_per_atom": 64, "magnetic_order": "none"}, "notes_on_the_results": {"notes": ["The crystal is so anisotropic that its polycrystal's shear modulus, and what follows from that, is only a rough guide."]}, "run_times": {"this_property": ["r²SCAN relaxation in a fixed cell for the elastic constants, 5 runs (7 atoms, 144 k-points): from 7 s (1 step) to 16 s (6 steps) on 4 vCPUs (AMD EPYC), summing to 69 s.", "r²SCAN relaxation in a fixed cell for the elastic constants, 4 runs (7 atoms, 144 k-points): from 6 s to 13 s (both of those: 5 steps) on 16 vCPUs, summing to 32 s.", "Together these used 13 vCPU-minutes."]}}